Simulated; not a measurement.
{"formula": "Ca2AuN", "space_group": "R3m", "property": "lattice thermal conductivity", "of": {"temperature_K": 300}, "method": {"name": "harmonic phonons by finite displacements in r²SCAN", "program": "Our DFT code for the forces and phonopy 4.13 for the interpolation, with our own scripts for the force constants and sums", "known_error": "In our tests of r²SCAN, 11 of 136 crystals with a measured structure had an imaginary mode, and in 7 crystals whose lowest mode was at 20i to 73i cm⁻¹, VASP's lay within 9 cm⁻¹ of it."}, "notes": ["Wavevectors q are in the reciprocal axes of the conventional cell.", "The values leave out spin–orbit coupling.", "The remaining notes are on the crystal's structure and ground state.", "With spin–orbit coupling a gap in r²SCAN is usually too narrow, so it needn't be nearer the real one than the gap without."], "values": {"conductivity_W_per_m_K": null}, "structure": {"cell": {"a": 3.621, "c": 21.255}, "sites": [["Ca", "3a", 0, 0, 0], ["Ca", "3a", 0, 0, 0.2167], ["Au", "3a", 0, 0, 0.4414], ["N", "3a", 0, 0, 0.6074]], "relaxed_in": "r²SCAN", "starting_structure": "a calculated one from the Alexandria database"}, "ground_state": {"method": "r²SCAN", "program": "our DFT code", "energy_above_hull_meV_per_atom": 24, "magnetic_order": "none"}, "notes_on_the_results": {"notes": ["No conductivity was calculated, since the Boltzmann equation needs every phonon to be real.", "There are imaginary modes at 2 of the 8 wavevectors that were calculated. The lowest calculated mode is 9i cm⁻¹ at q = (1/4, 1/4, 3/2). It has 96% of its kinetic energy on Au, and moves the atoms mostly perpendicular to c. Au moves furthest. So the crystal would probably distort at 0 K, unless zero-point motion prevents it. Heat can make such a structure stable, which harmonic phonons can't show.", "The remaining notes are on the crystal's structure and ground state.", "The crystal lies 24 meV per atom above another structure of this formula, a measured one (COD 1510065) in space group Cmcm.", "At its size, the gap in r²SCAN is typically 20 to 40% too narrow, by our tests, and can be under half the real one."]}, "run_times": {"this_property": ["Our DFT code, r²SCAN single point, 9 runs (4 atoms, 800 k-points): 20 to 45 s each on 4 vCPUs (Intel Xeon), summing to 5.8 min.", "Our DFT code, r²SCAN single point, 48 runs: from 9 s (8 atoms, 400 k-points) to 75 s (16 atoms, 200 k-points) on 16 vCPUs, summing to 24 min.", "Our DFT code, r²SCAN DFPT permittivity and Born charges with their ground state (4 atoms, 338 k-points, 1,728-point k-mesh for the density and further k-points of its own for the field's response): 2.7 min on 4 vCPUs (Intel Xeon).", "phonopy, phonon spectrum and thermal properties from given force constants (4 atoms): 3 s on 4 vCPUs (AMD EPYC).", "phonopy, phonon density of states from given force constants (4 atoms): 2 s on 4 vCPUs (AMD EPYC).", "Together these used 7.0 vCPU-hours."]}}